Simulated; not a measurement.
{"formula": "TiTa2C3", "space_group": "Immm", "property": "surface energy and work function", "of": {"face": "(0 0 1)", "termination": "half a plane of TiC, with TaC at 1.54 Å beneath it as cut"}, "method": {"name": "r²SCAN on a slab", "program": "dft", "known_error": "In our r²SCAN tests, work functions were 0.2 eV too low on average and up to 0.7 (37 faces of 16 crystals), and five elements' mean surface energies within 21% of measurement; compounds' are untested."}, "notes": ["The surface stress is rough: in our test on one face of a metal, it went from 0.8 to 1.9 N/m with the mesh and the thickness.", "The cut leaves half of one plane on each side, and a face that ends in a whole plane can have very different values.", "The slab is bare and stoichiometric. A learned potential (PET-OMat) chose its cut and starting positions, from which r²SCAN relaxed it. A reconstruction may have been missed, and no other thickness was tried.", "The values leave out spin–orbit coupling."], "values": {"surface_energy_J_per_m2": 2.67, "work_function_eV": 3.61, "tensile_surface_stress_averaged_over_directions_N_per_m": 1.3, "outer_atoms_move_out_from_slab_middle_A": {"Ti": -0.25, "C": -0.12}}, "structure": {"cell": {"a": 3.129, "b": 4.416, "c": 9.382}, "sites": [["Ti", "2a", 0, 0, 0], ["Ta", "4i", 0, 0, 0.3353], ["C", "2d", 0.5, 0, 0.5], ["C", "4j", 0.5, 0, 0.1646]], "relaxed_in": "r²SCAN", "starting_structure": "a calculated one from the Alexandria database", "slab": {"atoms": 36, "thickness_A": 14.1, "surface_cell": {"a": 4.42, "b": 6.26, "gamma": 90.0}}}, "ground_state": {"method": "r²SCAN", "program": "dft", "energy_above_hull_meV_per_atom": 0, "magnetic_order": "none"}, "notes_on_the_results": {"notes": ["The cut breaks 36.2 Ti–Ta (3.12 to 3.15 Å), 14.5 Ta–C (2.20 Å), 14.5 Ti–C (2.20 Å), 7.2 Ta–Ta (3.09 Å) and 7.2 Ti–Ti (3.13 Å) bonds per nm², for the two new faces together."]}, "run_times": {"this_property": ["The learned potential PET-OMat, first guess at the structure, which DFT may not use (6 atoms): 9 s on 4 vCPUs (AMD EPYC).", "The learned potential PET-OMat, screening and relaxations of candidate slabs, 3 runs (at most 112 atoms): from 31 s (1 face) to 1.7 min (14 faces) on 16 vCPUs (AMD EPYC), summing to 2.8 min.", "r²SCAN relaxation in a fixed cell (30 atoms, 81 k-points, cell with vacuum, 6 steps): 25 s on 16 vCPUs (AMD EPYC).", "r²SCAN single point, 2 runs: 28 s (6 atoms, 3,120 k-points) and 1.7 min (30 atoms, 104 k-points, cell with vacuum) on 4 vCPUs.", "r²SCAN relaxation in a fixed cell, 3 runs (cell with vacuum): from 51 s (36 atoms, 54 k-points, 5 steps) to 64 s (48 atoms, 42 k-points, 5 steps) on 16 vCPUs (Intel Xeon), summing to 2.9 min.", "r²SCAN single point, 5 runs: from 28 s (12 atoms, 1,638 k-points) to 1.7 min (48 atoms, 90 k-points, cell with vacuum) on 16 vCPUs (Intel Xeon), summing to 4.7 min.", "r²SCAN single point (6 atoms, 3,060 k-points): 1.9 min on 4 vCPUs (Intel Xeon).", "Together these used 3.1 vCPU-hours.", "These runs were for 4 cuts of its faces together."]}}